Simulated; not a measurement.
{"title": "Diffusion of Sb through WSi₂, by Si vacancies", "series": ["Guests in WSi₂, on the Si site", "Sb in silicides, on a non-metal's site"], "method": "Plane-wave PAW DFT in our DFT code, in a neutral periodic cell of the ideal crystal, of fixed size, at 0 K, with no zero-point energy or spin–orbit coupling. The learned potential PET-OMat-S 1.0 proposed starting structures, and gives none of the values. r²SCAN relaxed them with quicker settings: a 2×2×2 k-mesh, a smearing of 0.2 eV, coarser grids, larger cores for a host's late metals, and plane waves that fade out around 390 eV. r²SCAN's energies are single points at those structures, on a 5×5×5 mesh (interpolated from a coarser one) with that cutoff at 390 eV and a search for lower electronic and magnetic states, and are extrapolated from a smearing of 0.1 eV to none. PBEsol, RPBE and optB86b-vdW gave single points on the coarse mesh, with spin only where r²SCAN has moments and with those structures stretched to each one's own lattice, and take r²SCAN's correction for the mesh.", "search": "The potential found 14 forms and tried 42 paths between them. r²SCAN then made 8 relaxations, screened the saddles that could matter by single points, and made 3 climbing-image elastic bands, from bent starts. No saddle's vibrations were calculated. The search allows one vacancy, within 4.7 Å of the guest, and at most one host atom on a wrong site, so it leaves out clusters of vacancies. This is diffusion through the perfect lattice, while in a real film grain boundaries are often much faster.", "definitions": "The migration barrier is the highest saddle of the lowest path found on which the guest can travel without end, over the defect's lowest form. The pair has to travel as a whole, so the vacancy must also get round the guest, or leave it and come back. A binding energy is positive where the two attract. The activation energies are the highest saddle over the lone guest on its site, with and without the cost of making the vacancy, and hold at low temperature while few guests are paired. But where a vacancy costs less than the binding energy, most guests on these sites are paired in equilibrium, so the one with equilibrium vacancies counts from the pair, and equals the migration barrier. Clusters aren't allowed for. A guest that prefers another sort of site has to pay that difference too. A removed host atom goes to a reservoir at either of two limits. Each is where the host meets that pure element (body-centred cubic W; diamond-cubic Si) or, if that comes first, where the other element's vacancies cost nothing. Each method has its own limits, which are named as in r²SCAN. These are outer bounds, which ignore antisites, the host's other compounds and any that the guest would form. A relaxation volume is by how much the defect would swell the crystal at a fixed shape (which the bulk modulus also assumes), and directions are on the conventional cell's three axes.", "known_errors": "Against measurements, the main method's activation energies with equilibrium vacancies, taken at a pure element's chemical potential or midway between the two and not at these records' narrower limits, were 51% off on average (2.25 eV, and at worst 101% too high, for Mo in MoSi₂) for 10 cases in TiC, ZrC, NbC, NiAl, MoSi₂, TiSi₂, CoSi₂ and TiN, and 9 were too high. That misses our mark for the values. The other functionals erred alike. The cell's size and the search's limits explain a part. The rest, which wasn't tested, is probably that real samples are off stoichiometry, and diffuse by clusters of defects or along boundaries. So diffusion in a real film may be many decades faster. The barrier wasn't checked apart from the other terms. In tests, a final mesh 1.6 times as dense moved 9 barriers by 0.01 eV on average (0.4% of their size, and 0.03 eV at most), and 21 vacancies' formation energies by 0.03 eV on average (1.4% of their size, and 0.13 eV at most). Cells of twice the size moved 14 barriers by 0.09 eV on average (3.0% of their size, and 0.39 eV at most), and 12 vacancies' formation energies by 0.07 eV on average (2.3% of their size, and 0.29 eV at most). VASP in our DFT code's place moved 7 barriers by 0.01 eV on average (0.3% of their size, and 0.02 eV at most), and 4 vacancies' formation energies by 0.01 eV on average (0.3% of their size, and 0.02 eV at most). The search can miss a lower path or form. Of 53 routes that a test searched again, twice as hard and with other potentials, 4 ended with a saddle or a resting form over 0.1 eV lower, and 2 with one that much higher, by up to 23% of the barrier. Binding energies are less sure in proportion. The denser mesh moved 7 of them by 0.03 eV on average (9% of their size, and 0.06 eV at most), and the larger cells moved 10 by 0.04 eV (10%, and 0.14 eV at most).", "doubts": ["Some of these results are doubtful; see the notes after them."], "host": {"name": "WSi₂", "structure": "tetragonal MoSi₂ type", "space_group": "I4/mmm (139)", "r²SCAN lattice constants, Å": [3.212, 3.212, 7.804], "r²SCAN bulk modulus, GPa": 234, "supercell": "192 sites, at least 15.03 Å from their images", "formation energy, eV per atom": {"r²SCAN": -0.31, "PBEsol": -0.45, "RPBE": -0.3, "optB86b-vdW": -0.31}, "r²SCAN mean Bader charges, e": {"W": 0.09, "Si": -0.04}, "r²SCAN chemical potentials, in eV from the pure elements'": {"W-rich": {"W": 0.0, "Si": -0.47}, "Si-rich": {"W": -0.94, "Si": 0.0}}}, "values": {"migration barrier, eV": {"r²SCAN": 1.08, "PBEsol": 1.05, "RPBE": 0.98, "optB86b-vdW": 0.98}, "vacancy's formation energy, eV": {"against pure Si": {"PBEsol": 2.3, "RPBE": 1.8, "optB86b-vdW": 1.94}, "W-rich": {"PBEsol": 1.63, "RPBE": 1.35, "optB86b-vdW": 1.48}, "Si-rich": {"PBEsol": 2.3, "RPBE": 1.8, "optB86b-vdW": 1.94}}, "activation energy with equilibrium vacancies, eV": {"W-rich": {"r²SCAN": 1.53, "PBEsol": 1.67, "RPBE": 1.33, "optB86b-vdW": 1.45}, "Si-rich": {"r²SCAN": 1.99, "PBEsol": 2.34, "RPBE": 1.79, "optB86b-vdW": 1.91}}, "binding energy of the lowest pair, eV": {"r²SCAN": 1.11, "PBEsol": 1.01, "RPBE": 1.0, "optB86b-vdW": 1.01}, "activation energy at a fixed concentration of vacancies, eV": {"r²SCAN": -0.03, "PBEsol": 0.04, "RPBE": -0.02, "optB86b-vdW": -0.03}, "r²SCAN binding energy of a pair 4.12 Å apart, partly with the quicker settings, eV": 0.31, "the path's highest hop that moves the guest": {"in which": "the guest moves 2.13 Å", "its top over the lowest pair, eV": {"r²SCAN": 0.98, "PBEsol": 0.9, "RPBE": 0.85, "optB86b-vdW": 0.87}}, "directions": "That barrier is for travel within the (0 0 1) plane or any equivalent. A vacancy that goes further than 4.7 Å from the guest wasn't tried, and might open more directions at that barrier.", "migration barrier in all three dimensions (an upper bound), eV": {"r²SCAN": 2.0, "PBEsol": 1.87, "RPBE": 1.77, "optB86b-vdW": 1.69}}, "rates": {"about": "Each is log₁₀ of a rate in s⁻¹, as ν exp(−E/kT) with that functional's energy. ν is 5.2 THz, the frequency in a sine-shaped well of the limiting hop's r²SCAN height, length and mass. That leaves out the entropy and the number of equivalent hops, which can add two or more decades, and an error of 0.1 eV is 0.75 decades at 400 °C.", "one pair's passages over the highest saddle": {"100 °C": {"r²SCAN": -1.9, "PBEsol": -1.5, "RPBE": -0.5, "optB86b-vdW": -0.5}, "400 °C": {"r²SCAN": 4.6, "PBEsol": 4.8, "RPBE": 5.4, "optB86b-vdW": 5.4}, "800 °C": {"r²SCAN": 7.7, "PBEsol": 7.8, "RPBE": 8.1, "optB86b-vdW": 8.1}}}, "the lowest form, in r²SCAN": {"form": "The guest is on a site of Si, 0.17 Å from its centre. Empty site: Si (2.4 Å from the guest).", "guest's nearest atoms' distances, Å": {"W": [2.65, 2.65, 2.65, 2.65, 2.79], "Si": [2.79, 2.79, 2.79, 2.79, 3.23, 3.23, 3.23, 3.23]}, "guest's Bader charge, e": -0.1, "guest's Bader volume, Å³": 18.3, "guest's moment, μB": 0.0, "relaxation volume, Å³": 6.4, "atoms around the guest (x y z from it, Å)": "W 1.70 1.70 1.10; W -1.70 1.70 1.10; W 1.70 -1.70 1.10; W -1.70 -1.70 1.10; W 0.00 0.00 -2.79; Si -1.65 -1.65 -1.52; Si 1.65 1.65 -1.52; Si 1.65 -1.65 -1.52; Si -1.65 1.65 -1.52; Si 0.00 3.23 -0.17; Si 3.23 0.00 -0.17; Si -3.23 0.00 -0.17; Si 0.00 -3.23 -0.17"}, "the highest saddle, in r²SCAN": {"on a hop in which": "an atom of Si moves 2.42 Å", "that atom's nearest atoms' distances, Å": {"Si": [2.35, 2.46, 3.04], "W": [2.38, 2.46, 2.68], "Sb": [2.81]}, "guest's nearest atoms' distances, Å": {"W": [2.65, 2.66, 2.7, 2.72, 2.77], "Si": [2.67, 2.69, 2.73, 2.76, 2.81, 3.15, 3.27, 3.3]}, "guest's Bader charge, e": -0.06, "guest's Bader volume, Å³": 17.1, "guest's moment, μB": 0.0, "relaxation volume, Å³": 8.6, "atoms around the guest (x y z from it, Å)": "W -0.09 -0.14 -2.64; W 1.63 1.51 1.46; Si -1.67 1.66 -1.27; Si 1.62 -1.71 -1.30; W -1.73 1.50 1.42; W 1.58 -1.73 1.39; Si -0.06 -0.08 2.72; Si -1.71 -1.74 -1.29; W -1.67 -1.72 1.38; Si 1.25 2.38 -0.81; Si 3.15 -0.06 0.06; Si -3.27 -0.08 0.07; Si -0.04 -3.30 0.07"}, "path": {"about": "Energies here are r²SCAN's with the quicker settings, over form A, which is the lowest with the final ones. These hops can be repeated without end, and each round advances the guest by 1.61 Å along [0 1 0] on average.", "forms": {"A": {"energy, eV": 0.0, "form": "The guest is on a site of Si, 0.17 Å from its centre. Empty site: Si (2.4 Å from the guest)."}, "B": {"energy, eV": 0.16, "form": "The guest is on a site of Si, 0.25 Å from its centre. Empty site: Si (2.4 Å from the guest)."}, "C": {"energy, eV": 0.68, "form": "The guest is on a site of Si, 0.08 Å from its centre. Empty site: Si (3.1 Å from the guest)."}}, "hops": [{"from": "B", "to": "C", "in which": "an atom of Si moves 2.42 Å", "top, eV": 1.08}, {"from": "C", "to": "B", "in which": "an atom of Si moves 2.42 Å", "top, eV": 1.08}, {"from": "B", "to": "B", "in which": "the guest moves 2.13 Å", "top, eV": 0.99}]}, "notes_on_the_results": {"doubts": ["In r²SCAN the guest and a vacancy on the Si sites still attract by 0.31 eV when 4.12 Å apart. If that comes from the cell's size, that site's solution, binding and activation energies are off by up to as much."]}, "run_times": ["r²SCAN relaxation of the perfect supercell, in our DFT code (192 atoms): 130 s on 16 vCPUs (AMD EPYC).", "r²SCAN single points at the full cutoff, on the fine mesh with a search for lower electronic states, and on the coarse mesh, in our DFT code, 2 runs (191 to 192 atoms): 823 to 956 s each on 32 vCPUs (AMD EPYC).", "single points in PBEsol, RPBE, optB86b-vdW, in our DFT code, 2 runs (191 to 192 atoms): 189 to 265 s each on 8 vCPUs (AMD EPYC).", "relaxations of a reference crystal or molecule in each functional, in our DFT code, 8 runs (1 to 8 atoms): 4 to 56 s each on 8 vCPUs (AMD EPYC).", "a search for forms and paths with the learned potential PET-OMat-S 1.0, which only proposes structures (191 atoms): 675 s on 8 vCPUs (AMD EPYC).", "a stretch of the search for the lowest path, which is many r²SCAN relaxations and elastic bands, in our DFT code (191 atoms): 96 s on one H100.", "r²SCAN single points at the full cutoff, on the fine mesh with a search for lower electronic states, and on the coarse mesh, in our DFT code, 5 runs (191 to 192 atoms): 44 to 58 s each on one H100.", "single points in PBEsol, RPBE, optB86b-vdW, in our DFT code, 2 runs (191 to 192 atoms): 12 to 41 s each on one H100.", "a search for single sites' forms with the learned potential PET-OMat-S 1.0, which only proposes structures, 2 runs (191 to 192 atoms): 67 to 248 s each on 4 vCPUs (Intel Xeon).", "r²SCAN relaxations of one site, in our DFT code, 2 runs (191 to 192 atoms): 141 to 172 s each on 8 vCPUs (AMD EPYC)."]}